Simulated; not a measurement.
{"formula": "Co4Al", "space_group": "I4/m", "property": "magnetic moments under pressure", "method": {"name": "r²SCAN, from cells of slightly less and more volume with the shape and atoms relaxed, at 0 K", "program": "dft", "known_error": "In our tests of r²SCAN on three strongly magnetic metals, the net moment's fall with pressure was within 12% of the measured one in two of them, but three times too small in YFe₂, and in 29 crystals whose d ln m/d ln V was 1 or more, another meta-GGA found no magnetic order in half, and typically differed by a factor of two in the rest."}, "notes": ["The remaining notes are on the crystal's structure and ground state.", "r²SCAN puts the magnetic metals Cr, Fe and Co too low in energy beside many of their compounds, so one that has been made can seem unstable, most of all where that element is among its competing phases.", "r²SCAN can give a metal moments that are too large, or that the real one lacks, and can choose the wrong order."], "values": {"log_moment_slope_with_log_volume": 0.54, "hydrostatic_bulk_modulus_GPa": 181}, "structure": {"cell": {"a": 5.594, "c": 3.628}, "sites": [["Co", "8h", 0.196, 0.4036, 0], ["Al", "2a", 0, 0, 0]], "relaxed_in": "r²SCAN", "starting_structure": "a calculated one from the Alexandria database"}, "ground_state": {"method": "r²SCAN", "program": "dft", "energy_above_hull_meV_per_atom": 91, "magnetic_order": "ferromagnetic"}, "notes_on_the_results": {"notes": ["With 2% less and more volume (steps of 0.02 in ln V), and the shape and atoms relaxed, in the same magnetic order, the pressure changes by +3.79 and −3.46 GPa, which is a bulk modulus of 181 GPa. Each 1% of volume changes a by 0.36% and c by 0.29%.", "The integral of the spin density's size, which is 1.49 μB per atom, changes by −1.07% when squeezed and by +1.09% when stretched, so d ln m/d ln V is 0.54. The net moment changes by −0.065 and +0.066 μB per formula unit."]}, "run_times": {"this_property": ["r²SCAN relaxation in a fixed cell, 3 runs (5 atoms, 2,048 k-points, spin-polarised): from 4 s (1 step) to 4 s (3 steps) on one H100 GPU, summing to 11 s.", "r²SCAN relaxation in a fixed cell, 4 runs (5 atoms, 2,048 k-points, spin-polarised): from 15 s to 18 s (both of those: 3 steps) on 16 vCPUs (AMD EPYC), summing to 65 s.", "Together these used 17 vCPU-minutes and 11 s of an H100."]}}